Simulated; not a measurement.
{"formula": "ZrFe4Al", "space_group": "F-43m", "property": "magnetocrystalline anisotropy and orbital moments", "method": {"name": "r²SCAN with spin–orbit coupling, by second variation with a local stand-in for r²SCAN's exchange–correlation kernel in the spins' response", "program": "dft", "known_error": "We haven't tested its orbital moments against measurements."}, "notes": ["Orbital moments are means over a site's atoms, within atomic spheres, in second variation, and positive where parallel to the atom's spin.", "The finest k-mesh has 512 points, with 57 empty bands and a smearing of 0.1 eV.", "The remaining notes are on the crystal's structure and ground state.", "r²SCAN puts the magnetic metals Cr, Fe and Co too low in energy beside many of their compounds, so one that has been made can seem unstable, most of all where that element is among its competing phases.", "r²SCAN can give a metal moments that are too large, or that the real one lacks, and can choose the wrong order."], "values": {"anisotropy_constant_MJ_per_m3": null, "spin_magnetisation_T": 1.06, "orbital_moments_μB": {"spins along a": {"Zr": -0.017, "Fe": 0.042, "Al": 0.002}}}, "structure": {"cell": {"a": 6.883}, "sites": [["Zr", "4a", 0, 0, 0], ["Fe", "16e", 0.6243, 0.6243, 0.6243], ["Al", "4c", 0.25, 0.25, 0.25]], "relaxed_in": "r²SCAN", "starting_structure": "a calculated one from the Materials Project"}, "ground_state": {"method": "r²SCAN", "program": "dft", "energy_above_hull_meV_per_atom": 38, "magnetic_order": "ferrimagnetic"}, "notes_on_the_results": {"notes": ["Spin–orbit coupling is added to the collinear state by second variation. In r²SCAN the spin moments within atomic spheres are Zr −0.64, Fe 2.29, Al −0.16 μB.", "The crystal and its order are cubic, so to second order in the coupling no direction is favoured. The fourth-order constant that is left isn't calculated. In a metal it is usually some hundredths of a MJ/m³, but can be much more where an atom has a large orbital moment."]}, "run_times": {"this_property": ["r²SCAN single point with force-theorem magnetic anisotropy (6 atoms, 8×8×8 k-mesh, spin-polarised): 30 s on 4 vCPUs (AMD EPYC)."]}}